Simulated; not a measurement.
{"series": "SiHCH2CHCH2* → SiCH2CHCH2* + H*, on the clean faces of conductors", "what_changes": "the face", "about": "These values are gathered from the members' own records, and the series may have further members that aren't given here. A pair of members is compared in the methods that have both. The methods disagree on it if two put it in opposite orders, each by more than any stated margin, and it's otherwise too close to tell if one is within that margin. Signs are counted likewise. A percentage is null where the mean size is within the margin. Agreement between methods doesn't show that they're right.", "quantities": [{"quantity": "the reaction's energy, in eV", "methods_and_checks": ["Plane-wave PAW DFT. rev-vdW-DF2 made the structures and vibrations, from starts that learned potentials proposed, and r²SCAN+rVV10, optB88-vdW and RPBE are single points on those structures. optB88-vdW is close kin to rev-vdW-DF2, so their agreement shows little, and RPBE has no dispersion, so it binds large fragments too weakly. A star marks what is adsorbed. Each fragment is alone in its cell on a clean face, where a film that grows is crowded and rough. Energies are electronic, with no zero-point energy unless they say so. Against 9 binding energies of H, O and small molecules on Ru, Rh and Ir, derived from measurements, the mean absolute error was 0.33 eV (29% of the mean size) in rev-vdW-DF2, 0.49 (43%) in r²SCAN+rVV10, 0.33 (29%) in optB88-vdW and 0.29 (25%) in RPBE. In rev-vdW-DF2, all of them were too strong. RPBE's error is mostly that of NH₃ and two alkanes, which it binds too weakly or not at all. In rev-vdW-DF2, 7 differences between them of over 0.2 eV (0.61 on average) were 25% off, and 100% had the right sign. So rev-vdW-DF2 missed our pass mark (0.2 eV and 25%, with differences under 50% off and 85% right in sign). Trends between faces are barely tested. No measured case had a halogen, a precursor or a large ligand, or was on Mo or a compound."], "members": [{"member": "CoSi(100)", "rev-vdW-DF2": 0.24, "r²SCAN+rVV10": 0.31, "optB88-vdW": 0.23, "RPBE": 0.22}, {"member": "CoSi₂(110)", "note": "SiHCH2CHCH2* moves an atom of the slab by 0.8 Å, so it doesn't simply lie on the face as that was cut.", "rev-vdW-DF2": 0.18, "r²SCAN+rVV10": -0.01, "optB88-vdW": 0.43, "RPBE": 0.0}, {"member": "CoSi₂(111)", "rev-vdW-DF2": -0.14, "r²SCAN+rVV10": -0.23, "optB88-vdW": -0.08, "RPBE": -0.57}, {"member": "IrSi(011)", "rev-vdW-DF2": 0.01, "r²SCAN+rVV10": 0.13, "optB88-vdW": -0.07, "RPBE": -0.34}, {"member": "MnP-type RhSi(011)", "rev-vdW-DF2": 0.09, "r²SCAN+rVV10": 0.11, "optB88-vdW": 0.08, "RPBE": -0.18}, {"member": "NiSi(010)", "rev-vdW-DF2": 0.0, "r²SCAN+rVV10": -0.06, "optB88-vdW": 0.05, "RPBE": 0.07}, {"member": "NiSi(111)", "note": "SiHCH2CHCH2* moves an atom of the slab by 1.12 Å, so it doesn't simply lie on the face as that was cut. ", "rev-vdW-DF2": -0.23, "r²SCAN+rVV10": -0.41, "optB88-vdW": -0.16, "RPBE": -0.19}, {"member": "NiSi₂(111)", "rev-vdW-DF2": 0.15, "r²SCAN+rVV10": 0.12, "optB88-vdW": 0.12, "RPBE": 0.13}, {"member": "PtSi(011)", "rev-vdW-DF2": -0.26, "r²SCAN+rVV10": -0.31, "optB88-vdW": -0.17, "RPBE": -0.38}, {"member": "δ-Ni₂Si(100)", "rev-vdW-DF2": -0.08, "r²SCAN+rVV10": -0.15, "optB88-vdW": -0.02, "RPBE": -0.14}], "agreement": {"margin": 0.05, "all methods but RPBE": {"on_each_member's_sign": {"agree": 6, "disagree": 1, "too_close_to_tell": 3}, "on_each_pair's_order": {"agree": 32, "disagree": 5, "too_close_to_tell": 8}}, "all methods": {"on_each_member's_sign": {"agree": 5, "disagree": 3, "too_close_to_tell": 2}, "on_each_pair's_order": {"agree": 25, "disagree": 12, "too_close_to_tell": 8}}, "r²SCAN+rVV10 against rev-vdW-DF2": {"on_each_member's_sign": {"agree": 7, "disagree": 0, "too_close_to_tell": 3}, "on_each_pair's_order": {"agree": 36, "disagree": 2, "too_close_to_tell": 7}, "mean_difference": -0.046, "mean_absolute_difference_as_percent_of_the_mean_size": 63.8, "mean_absolute_difference_in_changes_between_members_as_percent_of_their_mean_size": 55.9}, "optB88-vdW against rev-vdW-DF2": {"on_each_member's_sign": {"agree": 7, "disagree": 0, "too_close_to_tell": 3}, "on_each_pair's_order": {"agree": 37, "disagree": 1, "too_close_to_tell": 7}, "mean_difference": 0.045, "mean_absolute_difference_as_percent_of_the_mean_size": 51.4, "mean_absolute_difference_in_changes_between_members_as_percent_of_their_mean_size": 47.4}, "RPBE against rev-vdW-DF2": {"on_each_member's_sign": {"agree": 6, "disagree": 1, "too_close_to_tell": 3}, "on_each_pair's_order": {"agree": 32, "disagree": 6, "too_close_to_tell": 7}, "mean_difference": -0.134, "mean_absolute_difference_as_percent_of_the_mean_size": 113.0, "mean_absolute_difference_in_changes_between_members_as_percent_of_their_mean_size": 96.6}}}, {"quantity": "the barrier, as the rise from the reactants to the highest of them, the top and the products, in eV", "methods_and_checks": ["Plane-wave PAW DFT. rev-vdW-DF2 made the structures and vibrations, from starts that learned potentials proposed, and r²SCAN+rVV10, optB88-vdW and RPBE are single points on those structures. optB88-vdW is close kin to rev-vdW-DF2, so their agreement shows little, and RPBE has no dispersion, so it binds large fragments too weakly. A star marks what is adsorbed. Each fragment is alone in its cell on a clean face, where a film that grows is crowded and rough. Energies are electronic, with no zero-point energy unless they say so. Against 15 barriers of small molecules on Ru, Rh, Ir and NiAl, derived from measurements (three are those of functionals that match molecular beams, one of them RPBE), the mean absolute error was 0.41 eV (46% of the mean size) in rev-vdW-DF2, 0.50 (55%) in r²SCAN+rVV10, 0.35 (39%) in optB88-vdW and 0.16 (18%) in RPBE. On average rev-vdW-DF2 put the 7 from the gas 0.56 eV (77%) too low, the 5 splittings on the surface 0.29 eV (31%) too low and the 3 recombinations 0.28 eV (22%) too high. In rev-vdW-DF2, 29 differences between them of over 0.2 eV (0.87 on average) were 58% off, and 86% had the right sign. So rev-vdW-DF2 missed our pass mark (0.2 eV and 25%, with differences under 50% off and 85% right in sign). RPBE met it. Trends between faces are barely tested. No measured case had a halogen, a precursor or a large ligand, or was on Mo or a silicide."], "members": [{"member": "CoSi(100)", "rev-vdW-DF2": 0.31, "r²SCAN+rVV10": 0.34, "optB88-vdW": 0.31, "RPBE": 0.3}, {"member": "CoSi₂(110)", "note": "SiHCH2CHCH2* moves an atom of the slab by 0.8 Å, so it doesn't simply lie on the face as that was cut. On a rigid slab the saddle has no imaginary mode, so its lowest one is left out of the rates.", "rev-vdW-DF2": 0.79, "r²SCAN+rVV10": 0.7, "optB88-vdW": 0.95, "RPBE": 0.36}, {"member": "CoSi₂(111)", "rev-vdW-DF2": 0.91, "r²SCAN+rVV10": 1.01, "optB88-vdW": 0.92, "RPBE": 0.74}, {"member": "IrSi(011)", "rev-vdW-DF2": 0.44, "r²SCAN+rVV10": 0.61, "optB88-vdW": 0.41, "RPBE": 0.22}, {"member": "MnP-type RhSi(011)", "note": "On a rigid slab the saddle has no imaginary mode, so its lowest one is left out of the rates.", "rev-vdW-DF2": 0.46, "r²SCAN+rVV10": 0.49, "optB88-vdW": 0.5, "RPBE": 0.25}, {"member": "NiSi(010)", "rev-vdW-DF2": 0.57, "r²SCAN+rVV10": 0.6, "optB88-vdW": 0.66, "RPBE": 0.64}, {"member": "NiSi(111)", "note": "The saddle's mode hardly changes the reacting Si–H distance, so it's mainly another motion, such as a turn, a slide or an approach to the slab. SiHCH2CHCH2* moves an atom of the slab by 1.12 Å, so it doesn't simply lie on the face as that was cut. ", "rev-vdW-DF2": 0.76, "r²SCAN+rVV10": 0.73, "optB88-vdW": 0.81, "RPBE": 0.91}, {"member": "NiSi₂(111)", "rev-vdW-DF2": 0.76, "r²SCAN+rVV10": 0.88, "optB88-vdW": 0.77, "RPBE": 0.75}, {"member": "PtSi(011)", "rev-vdW-DF2": 0.62, "r²SCAN+rVV10": 0.69, "optB88-vdW": 0.74, "RPBE": 0.63}, {"member": "δ-Ni₂Si(100)", "rev-vdW-DF2": 0.29, "r²SCAN+rVV10": 0.28, "optB88-vdW": 0.32, "RPBE": 0.2}], "agreement": {"margin": 0.05, "all methods but RPBE": {"on_each_member's_sign": {"agree": 10, "disagree": 0}, "on_each_pair's_order": {"agree": 34, "disagree": 2, "too_close_to_tell": 9}}, "all methods": {"on_each_member's_sign": {"agree": 10, "disagree": 0}, "on_each_pair's_order": {"agree": 27, "disagree": 8, "too_close_to_tell": 10}}, "r²SCAN+rVV10 against rev-vdW-DF2": {"on_each_member's_sign": {"agree": 10, "disagree": 0}, "on_each_pair's_order": {"agree": 36, "disagree": 0, "too_close_to_tell": 9}, "mean_difference": 0.042, "mean_absolute_difference_as_percent_of_the_mean_size": 11.5, "mean_absolute_difference_in_changes_between_members_as_percent_of_their_mean_size": 35.3}, "optB88-vdW against rev-vdW-DF2": {"on_each_member's_sign": {"agree": 10, "disagree": 0}, "on_each_pair's_order": {"agree": 37, "disagree": 0, "too_close_to_tell": 8}, "mean_difference": 0.048, "mean_absolute_difference_as_percent_of_the_mean_size": 9.1, "mean_absolute_difference_in_changes_between_members_as_percent_of_their_mean_size": 26.8}, "RPBE against rev-vdW-DF2": {"on_each_member's_sign": {"agree": 10, "disagree": 0}, "on_each_pair's_order": {"agree": 31, "disagree": 4, "too_close_to_tell": 10}, "mean_difference": -0.091, "mean_absolute_difference_as_percent_of_the_mean_size": 23.2, "mean_absolute_difference_in_changes_between_members_as_percent_of_their_mean_size": 77.5}}}]}